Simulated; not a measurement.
{"formula": "Cd2TeSe", "space_group": "P-4m2", "property": "point defect", "of": {"defect": "interstitial Se"}, "method": {"name": "r²SCAN+rVV10 supercell at one k-point, searched from several starting structures in PBEsol, corrected for its size, and set against HSE06's band edges", "program": "VASP 6.6.1, with our DFT code for the band edges and the permittivity, and pydefect 0.10.1 for the correction", "known_error": "This sort of defect wasn't checked systematically, but donors' levels deeper than 0.1 eV were 0.4 eV from measured ones on average, and anion vacancies' 0.6 eV; formation energies were 0.5 eV off for Schottky and Frenkel pairs, nearly all in halides, and a like calculation of neutral oxygen vacancies was 0.8 eV off."}, "notes": ["Charges from +2 to −2 were calculated, in a supercell of 48 atoms whose images lie 11.8 Å apart. There, at one mean-value k-point, away from Γ, VASP relaxed 16 defect structures with PBEsol, and then, with r²SCAN+rVV10, the best at each charge that the defect held. A relaxation stops, often at its first step in the second functional, once it is predicted to gain under 4 meV more in the first or 8 meV in the second, and that gain is counted. One that runs out of steps may have up to 50 meV left. The size correction (after Kumagai and Oba) uses a static permittivity of 10.3 to 10.4 by axis.", "Only its likeliest places were calculated, so a lower one may have been missed. Only the nearest neighbours are listed, so longer bonds may be left out.", "The remaining notes are on the crystal's structure and ground state.", "Without spin–orbit coupling, a narrow gap in r²SCAN+rVV10 of a compound of Sb, Te, Hg or Tl can be too wide as well as too narrow.", "With spin–orbit coupling a gap in r²SCAN+rVV10 is usually too narrow, so it needn't be nearer the real one than the gap without."], "values": {"host_band_gap_eV": 1.35, "stable_charges": [0], "transition_levels": [], "formation_energy_with_fermi_level_at_valence_band_top_eV": {"+2": 1.56, "+1": 1.56, "0": 1.51, "-1": 3.66, "-2": 5.2}, "formation_energy_with_fermi_level_in_mid_gap_eV": 1.51, "growth_for_these_energies": {"favours_the_defect": "most", "chemical_potentials_from_elements_at_0_K_eV": {"Se": -0.42}, "in_equilibrium_with": ["the phases into which the crystal would decompose, in its place", "elemental Te", "solid CdSe from the Materials Project", "solid CdTe from the Materials Project"]}, "opposite_growth": {"chemical_potentials_from_elements_at_0_K_eV": {"Se": -1.45}, "in_equilibrium_with": ["the phases into which the crystal would decompose, in its place", "elemental Cd", "solid CdSe from the Materials Project"], "adds_to_formation_energy_eV": 1.03}}, "structure": {"cell": {"a": 4.47, "c": 6.284}, "sites": [["Cd", "2g", 0, 0.5, 0.2679], ["Te", "1a", 0, 0, 0], ["Se", "1c", 0.5, 0.5, 0.5]], "relaxed_in": "r²SCAN+rVV10", "starting_structure": "a calculated one from the Materials Project"}, "ground_state": {"method": "r²SCAN+rVV10", "program": "our DFT code", "energy_above_hull_meV_per_atom": 15, "magnetic_order": "none"}, "notes_on_the_results": {"notes": ["Aligned by the mean electrostatic potential, HSE06's valence-band top lies 0.23 eV below r²SCAN+rVV10's, and its conduction-band bottom 0.22 eV above r²SCAN+rVV10's, whose gap is 0.90 eV with the supercell's settings. These values leave out spin–orbit coupling, which narrows the ground state's gap by 0.22 eV. Unless it is said below, a deep level stays put while those edges move, so its depth changes by that edge's shift.", "The defect is neutral at every Fermi level, with no level in the gap. No positive state was found to be stable in the gap (though the crossing (+1/0) lies only 0.05 eV inside the valence band).", "At a charge of 0, it has 1 Se at 2.38 Å and 2 Cd at 2.62 to 2.66 Å, and one Se atom has moved 1.2 Å away from it.", "At a charge of +2 it or the atoms near it can rearrange, but the best such structure that was found misses being stable by 0.05 eV where it comes nearest: it has 1 Se at 2.64 Å, 2 Te at 2.71 Å and 3 Cd at 2.98 to 3.01 Å.", "These energies put the crystal 15 meV per atom above its competing phases of other formulas, which is within the functional's error, so it is taken as level with them, which narrows the chemical potentials' range or fixes them. From its element at 0 K, whatever else that would form, it costs 0.42 eV less."]}, "run_times": {"this_property": ["Our DFT code, r²SCAN single point, 2 runs (4 atoms): 7 s (72 k-points) and 9 s (294 k-points) on 4 vCPUs (AMD EPYC).", "Our DFT code, r²SCAN single point with band energies, 3 runs (4 atoms, 245 k-points): from 7 s (bands at 3 k-points) to 16 s (bands at 100 k-points) on 4 vCPUs (AMD EPYC), summing to 33 s.", "Our DFT code, HSE06 single point (4 atoms, 108 k-points): 19 s on 16 vCPUs (AMD EPYC).", "Our DFT code, r²SCAN DFPT Γ-point phonons, permittivity and Born charges with their ground state (4 atoms, 245 k-points, 1,296-point k-mesh for the density and further k-points of its own for the field's response): 25 s on 16 vCPUs (AMD EPYC).", "pydefect, finite-size charge corrections, 15 runs: 1 to 3 s each on 4 vCPUs, summing to 31 s.", "Its runs, timed or not, include those on the perfect crystal, and any on an element, but not those behind its hull of competing phases."]}}